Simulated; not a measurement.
{"formula": "Na2InCrSe4", "space_group": "P2/m", "property": "refractive index and optical absorption", "method": {"name": "r²SCAN by independent particles, moved to HSE06's gap, without excitons, local fields, phonons or spin–orbit coupling", "program": "dft", "known_error": "We have no test on magnets, and in our tests on 54 other crystals with direct gaps over 1.2 eV, it missed the refractive index measured below the gap by 3% on average."}, "notes": ["In a magnet one shift for all transitions is crude, and those within an ion's own shell, which colour many such crystals, are missing.", "Spin–orbit coupling, which is left out, may change the gap and this spectrum.", "HSE06 can open a false gap in a magnetic chalcogenide, pnictide or intermetallic compound of V, Cr, Fe, Co or Ni that is really a metal, or make a real gap far too wide: in one of our tests three times the measured one.", "The onsets share the error of HSE06's gap. In our tests on 44 magnetic insulators of 3d metals, HSE06 missed the measured gap, mostly an edge of absorption, by 0.7 eV on average, and was usually too wide.", "The remaining notes are on the crystal's structure and ground state.", "r²SCAN can choose the wrong magnetic order, or give one to a crystal that really has none."], "caution": "Some of these results are doubtful; see the notes after them.", "structure": {"cell": {"a": 6.743, "b": 3.883, "c": 7.228, "beta": 108.13}, "sites": [["Na", "1a", 0, 0, 0], ["Na", "1e", 0.5, 0.5, 0], ["In", "1f", 0, 0.5, 0.5], ["Cr", "1g", 0.5, 0, 0.5], ["Se", "2m", 0.2549, 0, 0.7161], ["Se", "2n", 0.2799, 0.5, 0.293]], "relaxed_in": "r²SCAN", "starting_structure": "a calculated one from the Alexandria database"}, "values": {"refractive_index_at_long_wavelengths": 2.68, "electronic_permittivity": 7.18, "refractive_index_at_589_nm": 3.22, "refractive_index_at_589_nm_by_polarisation": {"nearly perpendicular to the ab plane": 2.92, "at 3° from a": 3.31, "along b": 3.39}, "birefringence_at_long_wavelengths": 0.244, "birefringence_at_589_nm": 0.469, "abbe_number": null, "onset_of_direct_absorption_at_1_per_μm_eV": 2.07, "onset_above_band_gap_eV": 0.44, "onset_of_direct_absorption_at_10_per_μm_eV": 2.44, "direct_absorption_at_589_nm_per_μm": 1.3, "efficiency_of_an_ideal_solar_cell_0.5_μm_thick_by_direct_absorption_percent": 16.7}, "ground_state": {"method": "r²SCAN", "program": "dft", "energy_above_hull_meV_per_atom": 21, "magnetic_order": "antiferromagnetic"}, "notes_on_the_results": {"notes": ["Every transition is moved up by 0.46 eV, which makes the least direct gap 1.94 eV, as in HSE06. The band gap in HSE06 is 1.63 eV, and without phonons nothing is absorbed between the two.", "The transition across r²SCAN's least direct gap is weak: its Kane energy 2|p|²/m is 0.12 eV, as a mean over polarisations. The first transition at that point whose mean Kane energy is 1 eV or more lies 0.75 eV higher.", "Some polarisation reaches 1 per μm at 1.99 eV, and at 2.15 eV all of them do, a spread of 0.16 eV. The first polarisation lies along b and the last at 40° from c, 90° apart.", "Up to 9 eV, the mean ε₂, smoothed by 0.1 eV, has peaks of 8.1 at 4.0 eV and 8.3 at 5.9 eV.", "Light of 589 nm lies above the direct gap, so the index there is the real part of a complex one, which we haven't tested and which can change fast with the wavelength. The mean index rises by 0.3985 from 656 to 486 nm, for an Abbe number of 5.6, which doesn't count, since the crystal absorbs at or near those wavelengths.", "Sunlight (AM1.5G) offers 24.6 mA/cm² above the band gap of 1.63 eV, of which a film 500 nm thick on a mirror, with no reflection at its front, absorbs 13.7 by direct transitions. With only the radiative loss of a perfect absorber with that gap, a film's efficiency would be 16.7%. With so indirect a gap a real film also absorbs with a phonon's help, as silicon does, and could be far more efficient.", "The remaining notes are on the crystal's structure and ground state.", "Without a U, the gap in r²SCAN of a compound with moments on an open d shell can be several times too narrow."]}, "run_times": {"this_property": ["HSE06 single point with band energies (16 atoms, 18 k-points, bands at 7 k-points, spin-polarised): 80 s on 16 vCPUs (Intel Xeon).", "PBEsol+U single point (16 atoms, 8 k-points, spin-polarised): 9 s on 4 vCPUs (Intel Xeon).", "HSE06 single point (16 atoms, 18 k-points, spin-polarised): 36 s on 16 vCPUs (Intel Xeon).", "r²SCAN single point with independent-particle optics (16 atoms, 120 k-points, 187 bands, k·p interpolation between the k-points, spin-polarised): 2.0 min on 16 vCPUs (Intel Xeon).", "r²SCAN single point with independent-particle optics (16 atoms, 120 k-points, 1 k-point for the optics, 34 empty bands, spin-polarised): 52 s on 16 vCPUs (Intel Xeon).", "Together these used 77 vCPU-minutes."]}}